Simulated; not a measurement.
{"formula": "Ag2GeSiS4", "space_group": "Pmn2_1", "property": "elastic stiffness", "method": {"name": "r²SCAN, from the stresses under strains of about 1% with the atoms relaxed, at 0 K", "program": "dft", "known_error": "In our tests of r²SCAN on semiconductors and insulators without moments, the bulk modulus was typically 6% from the measured one (167 crystals), and the shear modulus 4%, mostly too high (57)."}, "notes": ["The constants are the independent ones, in Voigt's notation, with x along a and y in the plane of a and b.", "The first three moduli are a polycrystal's, as Hill's means of Reuss's and Voigt's bounds, and they give the sound speeds and the Debye temperature. The hydrostatic bulk modulus is a single crystal's, in the limit of zero pressure. The minimum conductivity is Cahill's estimate of what vibrations alone would carry in the same solid fully disordered, at high temperature, and isn't the crystal's.", "An elastically stable crystal can still have unstable vibrations.", "The remaining notes are on the crystal's structure and ground state.", "r²SCAN puts Cu's and Ag's filled d levels too high, so such a compound's gap is typically 0.6 to 1.1 eV too narrow, and can close."], "caution": "Some of these results are doubtful; see the notes after them.", "structure": {"cell": {"a": 8.786, "b": 6.511, "c": 6.09}, "sites": [["Ag", "4b", 0.2518, 0.1948, 0], ["Ge", "2a", 0, 0.2856, 0.4673], ["Si", "2a", 0, 0.6555, 0.9978], ["S", "2a", 0, 0.3481, 0.8667], ["S", "2a", 0, 0.6392, 0.3556], ["S", "4b", 0.2039, 0.8063, 0.9109]], "relaxed_in": "r²SCAN", "starting_structure": "a calculated one from the Alexandria database"}, "values": {"bulk_modulus_GPa": 47.4, "shear_modulus_GPa": 15.3, "young_modulus_GPa": 41.4, "poisson_ratio": 0.35, "elastically_stable": true, "elastic_constants_GPa": {"C11": 113, "C12": 29.6, "C13": 36.3, "C22": 61.1, "C23": 25.9, "C33": 86.0, "C44": 6.5, "C55": 16.4, "C66": 9.9}, "density_g_per_cm3": 4.24, "hydrostatic_bulk_modulus_GPa": 45.4, "bulk_modulus_bounds_GPa": [45.4, 49.3], "shear_modulus_bounds_GPa": [12.8, 17.8], "universal_anisotropy_index": 2.0, "bulk_over_shear_modulus": 3.1, "young_moduli_along_x_y_z_GPa": [91.3, 49.7, 69.3], "linear_compressibilities_along_x_y_z_per_TPa": [3.65, 11.8, 6.52], "longitudinal_sound_speed_km_per_s": 4.0, "transverse_sound_speed_km_per_s": 1.9, "mean_sound_speed_km_per_s": 2.14, "debye_temperature_K": 228, "minimum_lattice_thermal_conductivity_W_per_m_K": 0.56}, "ground_state": {"method": "r²SCAN", "program": "dft", "energy_above_hull_meV_per_atom": 40, "magnetic_order": "none"}, "notes_on_the_results": {"notes": ["The crystal is so anisotropic that its polycrystal's shear modulus, and what follows from that, is only a rough guide."]}, "run_times": {"this_property": ["r²SCAN relaxation in a fixed cell for the elastic constants, 7 runs (16 atoms, 72 k-points): from 24 s (5 steps) to 34 s (6 steps) on 16 vCPUs (AMD EPYC), summing to 3.4 min."]}}